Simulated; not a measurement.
{"formula": "ZnCr2S4", "space_group": "Fd-3m", "property": "the elastic constants, and the bulk, shear and Young's moduli", "method": {"name": "small strains, starting from the crystal as relaxed in PBE", "program": "our DFT code", "run_in": "PBE", "as_run": ["Our DFT code strained the relaxed crystal, in PBE."], "in_general": "The cell is strained slightly along each independent direction, its atoms are relaxed, and the elastic constants are read from the stresses, in the ground state's own method and magnetic order. The moduli are Hill's means for a dense polycrystal at 0 K. They say how a perfect crystal gives at first, and nothing of when it yields or breaks. Our DFT code, VASP or ABINIT gives the forces and stresses, and our own scripts fit the constants to them. Outside our DFT code they also relax the atoms, and they correct VASP's stress for its cutoff."}, "notes": ["Our DFT code strained the relaxed crystal, in PBE."], "values": {"bulk_modulus_in_GPa": 87, "shear_modulus_in_GPa": 40, "Young's_modulus_in_GPa": 104}, "structure": {"origin_choice": 2, "cell": {"a": 10.011}, "sites": [["Zn", "8a", 0.125, 0.125, 0.125], ["Cr", "16d", 0.5, 0.5, 0.5], ["S", "32e", 0.2602, 0.2602, 0.2602]], "relaxed_in": "PBE", "starting_structure": "a measured one from the Crystallography Open Database"}, "notes_on_the_results": {"notes": ["Elastic constants in GPa (atoms relaxed under strains of about 1%, averaged over magnetic domains): C₁₁ = 131, C₁₂ = 64.5, C₄₄ = 45.0.", "A polycrystal, by Hill's mean: bulk modulus 86.8 GPa, shear modulus 40.0 GPa, Young's modulus 104 GPa, Poisson's ratio 0.30."]}, "run_times": {"this_calculation": ["Our DFT code, PBE relaxation in a fixed cell for the elastic constants, 5 runs (28 atoms, 96 k-points, spin-polarised): from 59 s (1 step) to 5.9 min (5 steps) on 16 vCPUs, summing to 16 min."]}}